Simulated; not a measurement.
{"formula": "Hf3Ti2Al3", "space_group": "P6_3/mcm", "property": "electric field gradients and quadrupole couplings", "method": {"name": "r²SCAN", "program": "dft", "known_error": "In our tests on 74 crystals, none a known magnet or with a U, 83 quadrupole couplings lay typically 10% from the measured ones, but small ones can be far off, and in four salts with nearly degenerate d orbitals Fe's Mössbauer splittings were mostly 1.6 to 3 times too large."}, "notes": ["The gradients are for atoms at rest. Vzz is the tensor's principal value of largest size. A coupling is the size of eQVzz/h, for the isotope's tabulated quadrupole moment Q (Stone, IAEA, INDC(NDS)-0833, 2021).", "Spin–orbit coupling is left out, which can move the gradients at and beside Hf. In our tests it moved some heavy elements' by next to nothing, and Bi's in Bi₂Se₃ by over half.", "The gradients are those of the magnetic state, whose order, uneven filling of the orbitals or slight distortion can give a site a gradient or an asymmetry that the structure's symmetry forbids. Where it makes a site's atoms differ, the largest is given. An NQR line leaves out the hyperfine field of that order, which would split it.", "The remaining notes are on the crystal's structure and ground state.", "r²SCAN can give a metal moments that are too large, or that the real one lacks, and can choose the wrong order."], "caution": "Some of these results are doubtful; see the notes after them.", "values": {"sites": {"Hf": {"Vzz_1e21_V_per_m2": 8.94, "asymmetry": 0.99, "isotope": "177Hf", "quadrupole_coupling_size_MHz": 729, "highest_NQR_line_MHz": 140}, "Ti": {"Vzz_1e21_V_per_m2": -1.97, "asymmetry": 0.0, "isotope": "49Ti", "quadrupole_coupling_size_MHz": 11.7, "highest_NQR_line_MHz": 2.52}, "Al": {"Vzz_1e21_V_per_m2": 1.8, "asymmetry": 0.25, "Vzz_axis": "along c", "isotope": "27Al", "quadrupole_coupling_size_MHz": 6.38, "highest_NQR_line_MHz": 1.89}}}, "structure": {"cell": {"a": 7.987, "c": 5.41}, "sites": [["Hf", "6g", 0.2368, 0, 0.25], ["Ti", "4d", "1/3", "2/3", 0], ["Al", "6g", 0.5956, 0, 0.25]], "relaxed_in": "r²SCAN", "starting_structure": "a calculated one, made by putting other elements into a structure from the Materials Project or the Crystallography Open Database and relaxing it with the learned potential PET-OMat"}, "ground_state": {"method": "r²SCAN", "program": "dft", "energy_above_hull_meV_per_atom": 14, "magnetic_order": "antiferromagnetic"}, "notes_on_the_results": {"notes": ["By Löwdin's projections, Al's p orbital along the axis of Vzz holds 0.82 electrons, and the two across it 0.93 each on average. These counts move charge from anions to cations, so they compare only between sites with like neighbours, and to about 0.03 electron. In our tests an imbalance of under 0.2 electron followed the gradient poorly.", "At Hf and Ti, a coarser mesh of k-points may change the gradient by up to a quarter, or by 0.04 × 10²¹ V/m² where it is small.", "Where the asymmetry is near 1, Vzz's sign and axis say little."]}, "run_times": {"this_property": ["r²SCAN single point with electric field gradients, 2 runs (16 atoms, spin-polarised): 58 s (441 k-points) and 63 s (768 k-points) on 16 vCPUs (AMD EPYC).", "r²SCAN single point (16 atoms, 441 k-points, spin-polarised): 72 s on 16 vCPUs (AMD EPYC).", "Together these used 51 vCPU-minutes."]}}